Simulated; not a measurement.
{"fragment": "TaBr5", "formula": "TaBr5", "covered_by": "Ta*, 25 in the cell, or 17.9 a nm²", "face": "Al₃Ta(110)", "about": "Part of a network of reactions for the thermal atomic layer deposition of Al3Ta on itself. The slab was cut from the crystal at rev-vdW-DF2's lattice (a = 3.846, c = 8.550 Å), and is 8.1 Å thick, with its lowest 57% of atoms held and Al outermost. In rev-vdW-DF2 it had the lowest surface energy of 23 endings of 9 low-index faces that aren't polar, each in its smallest cell, at chemical potentials midway between those of the film's equilibria with its two neighbouring solids. In rev-vdW-DF2's tests of this slab with Cl, CO and an adatom, a finer k-mesh than the energies' moved an energy of adsorption by up to 0.01 eV (0.7%), a wider cell (where the site was the same) by 0.01 eV (0.6%), and more held layers by 0.04 eV (2.3%), where the percentages are of those energies' mean size.", "method": "Plane-wave PAW DFT in our DFT code. rev-vdW-DF2 made the structures and vibrations, from starts that learned potentials proposed, and r²SCAN+rVV10, optB88-vdW and RPBE are single points on those structures. optB88-vdW is close kin to rev-vdW-DF2, so their agreement shows little. RPBE has no dispersion, so it binds large fragments too weakly, to the slab and to each other. A star marks what is adsorbed. Energies are electronic, with no zero-point energy unless they say so. PET-MAD ran with D3 dispersion. The slab is Al66Ta18, with its lowest 48 atoms held, in a cell of 1.40 nm² by 30 Å, with a dipole correction. Its k-mesh is 2×2 shifted for structures and 3×3 for energies, which are extrapolated from a Gaussian smearing of 0.2 eV. Each energy had a search for lower electronic states. rev-vdW-DF2's also tested for a magnet, and the other methods have spin only where it found one. In a bond or a structure the slab's atoms are marked (s) and the layer's (l), and z is from the slab's highest atom under the layer alone. Atoms count as bonded within 1.22 times the sum of their covalent radii plus 0.1 Å, and hollows of different stacking aren't told apart. Wavenumbers are with the slab held still, so by the reduced mass the stretch of a bond to one of its atoms is too low, by up to about half where that atom is much the lighter. The layer is held still too, so the stretch of a heavy atom's bond to one of its light atoms can be several times too low. The layer serves as the surface. Its atoms stay near their places in the lowest arrangement found in which all touch the slab, and none of the slab's moves by over about 1.8 Å. Each energy is taken against that layer alone. Whatever the equation names is added to the whole layer. Whether such a layer would form, or last at a process's temperature, isn't tested here.", "the_layer_alone_in_rev-vdW-DF2": {"copies_by_their_bonds": {"Ta to 1 Al": 11, "Ta to 4 Al and 1 Ta": 6, "Ta to 5 Al": 6, "Ta to 2 Al": 2}, "contacts_of_bonding_length_between_copies": {"Ta–Ta": 77}, "it_rebuilds_the_face": "It moves atoms of the slab by up to about 1.1 Å."}, "known_errors": ["Against 9 binding energies of H, O and small molecules on Ru, Rh and Ir, derived from measurements, the mean absolute error was 0.33 eV (29% of the mean size) in rev-vdW-DF2, 0.49 (43%) in r²SCAN+rVV10, 0.33 (29%) in optB88-vdW and 0.29 (25%) in RPBE. In rev-vdW-DF2, all of them were too strong. RPBE's error is mostly that of NH₃ and two alkanes, which it binds too weakly or not at all. In rev-vdW-DF2, 7 differences between them of over 0.2 eV (0.61 on average) were 25% off, and 100% had the right sign. So rev-vdW-DF2 missed our pass mark (0.2 eV and 25%, with differences under 50% off and 85% right in sign). Trends between faces are barely tested. No measured case had a halogen, a precursor or a large ligand, or was on Mo or a compound.", "In all 26 whole reactions that were checked against tabulated enthalpies (of metal halides, carbonyls and RuO₄), all four methods put the way from the gaseous precursor to the film too far uphill, by a mean 1.6 to 1.9 eV a molecule (47% to 57% of the mean size). Their spread doesn't show this error, and how it's shared among the steps is unknown.", "That check is of clean faces. Among spectators only two values were checked, water's binding among O on Ru and CO's barrier to burning among O on Rh (with 0.44 of a layer, against the measured 0.5), and the mean absolute error was 0.18 eV (20% of the mean size) in rev-vdW-DF2, 0.33 (37%) in r²SCAN+rVV10, 0.18 (21%) in optB88-vdW and 0.27 (30%) in RPBE. These are too few for a pass.", "A lower arrangement may exist. A fragment that is no step's reactant has seldom had such a start.", "Of 161 random states and tops on covered faces, a search twice as long from another seed found one lower by over 0.1 eV for 29 (18%), by 1.12 eV at most, and only a higher one for 25. It found one for 1 of the 2 that had none.", "In 14 random cases with no spin in the narrower cells, VASP's r²SCAN+rVV10 gave the saddles' heights over their two ends within 0.008 eV of this program's on average (1.0% of their mean size), and 0.04 eV at worst."], "search": "The learned potential PET-MAD relaxed 112 starts, and then 96 changes to the lowest. The starts brought the free molecule down onto the layer, so a lower form may lie behind a barrier. Another learned potential relaxed the lowest again, with more starts. DFT relaxed 5 of the proposed structures.", "reaction": "TaBr5(g) → TaBr5*", "its_energy_eV": {"covered": {"rev-vdW-DF2": -7.13, "r²SCAN+rVV10": -8.13, "optB88-vdW": -7.03, "RPBE": -5.15, "range": "2.98 eV, 43% of their mean size (1.10 eV without RPBE)", "signs": "agree"}, "clean": {"rev-vdW-DF2": -2.36, "r²SCAN+rVV10": -2.64, "optB88-vdW": -2.37, "RPBE": -0.93}}, "rise_from_the_clean_face_eV": {"rev-vdW-DF2": -4.78, "r²SCAN+rVV10": -5.49, "optB88-vdW": -4.66, "RPBE": -4.22, "range": "1.27 eV, 27% of their mean size (0.83 eV without RPBE)", "signs": "agree"}, "in_rev-vdW-DF2": {"bonded": "Ta to 4 Ta; Br to 2 Ta (×4)", "bonded_on_the_clean_face": "Ta to 4 Al and 1 Ta; Br to 1 Al (×4)", "bonds_to_the_slab_Å": {"Ta1–Ta(l)": [2.76, 2.77, 3.15, 3.42], "Br2–Ta(l)": [2.63, 2.79], "Br4–Ta(l)": [2.58, 2.98], "Br5–Ta(l)": [2.63, 2.73], "Br6–Ta(l)": [2.6, 2.76]}, "own_bonds_Å": {"Ta1–Br2": 2.78, "Ta1–Br3": 2.64, "Ta1–Br4": 2.74, "Ta1–Br5": 2.79, "Ta1–Br6": 2.77}, "bader_charge_e": -1.71, "bader_charges_e": {"Ta1": 1.13, "Br2": -0.57, "Br3": -0.57, "Br4": -0.56, "Br5": -0.57, "Br6": -0.57}, "work_function_eV": {"the_layer_alone": 4.11, "with_it": 4.68}, "wavenumbers_cm-1": "34 39 53 67 73 80 81 86 110 117 129 140 153 169 173 176 182 185", "structure_Å": "Ta1 0.00 0.00 3.57; Br2 -1.85 -1.94 4.28; Br3 -0.01 0.18 6.20; Br4 1.67 -2.04 4.31; Br5 -1.91 1.97 4.08; Br6 1.62 2.19 4.08; Ta(l) 1.17 0.04 0.65; Ta(l) -1.48 -0.02 0.49; Ta(l) -0.23 -2.29 2.03; Ta(l) -0.18 2.25 1.98; Ta(l) -2.97 -2.26 1.92; Ta(l) 2.55 -2.16 1.89; Ta(l) -3.29 2.16 1.85; Ta(l) 2.96 2.16 1.85"}, "doubts": ["Some of these results are doubtful; see the notes after them."], "notes_on_the_results": {"doubts": ["In rev-vdW-DF2 4 of 5 starts of TaBr5* didn't stay as they were. The lowest of those became TaBr2* + 3 Br*, 2.96 eV below the given state, which may be short-lived.", "On PET-MAD 111 of 112 starts of TaBr5* broke up, so it may split as it lands. Its state is only the lowest that stayed whole."]}, "run_times": ["a search for a fragment's layers with the learned potential PET-MAD (114 atoms): 4,065 s on 16 vCPUs (AMD EPYC).", "anneals by molecular dynamics, and relaxations with a learned potential, and not DFT (109 atoms): 120 s on one shared H100.", "relaxations with a learned potential, and not DFT, 2 runs (109 to 115 atoms): 1 to 20 s each on one shared H100.", "rev-vdW-DF2 relaxation of a slab in our DFT code, 7 runs (109 to 115 atoms): 152 to 3,605 s each on 16 vCPUs (AMD EPYC, Intel Xeon).", "rev-vdW-DF2 single point on a slab in our DFT code, with a search for lower electronic states, 4 runs (109 to 115 atoms): 85 to 1,186 s each on 16 vCPUs (AMD EPYC, Intel Xeon).", "a search for a fragment's poses with the learned potential PET-MAD (115 atoms): 1,301 s on 16 vCPUs (AMD EPYC).", "r²SCAN+rVV10 single point on a slab in our DFT code, with a search for lower electronic states, 2 runs (109 to 115 atoms): 270 to 296 s each on 16 vCPUs (AMD EPYC).", "optB88-vdW single point on a slab in our DFT code, with a search for lower electronic states, 2 runs (109 to 115 atoms): 114 to 247 s each on 16 vCPUs (AMD EPYC, Intel Xeon).", "RPBE single point on a slab in our DFT code, with a search for lower electronic states, 2 runs (109 to 115 atoms): 114 to 149 s each on 16 vCPUs (AMD EPYC, Intel Xeon).", "rev-vdW-DF2 force constants of an adsorbate by finite differences in our DFT code (115 atoms): 2,160 s on 16 vCPUs (Intel Xeon)."]}